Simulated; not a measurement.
{"step": "cyclo[CH(SiI2)CHCHCHCH]* → (Cp)* + SiI2*", "abbreviations": {"Cp": "cyclopentadienyl, C5H5"}, "face": "PtSi(011)", "about": "Part of a network of reactions for the thermal atomic layer deposition of PtSi on itself. The slab was cut from the crystal at rev-vdW-DF2's lattice (a = 5.657, b = 3.626, c = 5.967 Å), and is 8.2 Å thick, with its lowest 50% of atoms held and Si outermost. In rev-vdW-DF2 it had the lowest surface energy of 37 endings of 9 low-index faces that aren't polar, each in its smallest cell, at chemical potentials midway between those of the film's equilibria with its two neighbouring solids. In rev-vdW-DF2's tests of this slab with Cl, CO and an adatom, a finer k-mesh than the energies' moved an energy of adsorption by up to 0.02 eV (1.4%), and more held layers by 0.11 eV (9.7%), where the percentages are of those energies' mean size.", "method": "Plane-wave PAW DFT in our DFT code. rev-vdW-DF2 made the structures and vibrations, from starts that learned potentials proposed, and r²SCAN+rVV10, optB88-vdW and RPBE are single points on those structures. optB88-vdW is close kin to rev-vdW-DF2, so their agreement shows little, and RPBE has no dispersion, so it binds large fragments too weakly. A star marks what is adsorbed. Each fragment is alone in its cell on a clean face, where a film that grows is crowded and rough. Energies are electronic, with no zero-point energy unless they say so. The slab is Pt48Si48, with its lowest 48 atoms held, in a cell of 1.58 nm² by 25 Å, with a dipole correction. Its k-mesh is 2×2 shifted for structures and 2×2 shifted for energies, which are extrapolated from a Gaussian smearing of 0.2 eV. Each energy had a search for lower electronic states. rev-vdW-DF2's also tested for a magnet, and the other methods have spin only where it found one. Wavenumbers are with the slab held still, so by the reduced mass the stretch of a bond to one of its atoms is too low, by up to about half where that atom is much the lighter. Reactants and products are each at their lowest found, and apart, from runs that aren't among those timed here. Atoms count as bonded within 1.22 times the sum of their covalent radii plus 0.1 Å, and hollows of different stacking aren't told apart.", "search": "The learned potential PET-MAD began 18 scans and 40 guesses with the bonds half made, and refined the lowest, which it also tried at 24 other places. Another learned potential climbed from 32 copies of the lowest tops. DFT tried 4 of the lowest paths, and a lower one may exist. Moves between sites and conformers are taken to be faster than the step. One calculator jumped between all these structures, which is the likely cause of any warning on its trajectory's energy.", "known_errors": ["Against 15 barriers of small molecules on Ru, Rh, Ir and NiAl, derived from measurements (three are those of functionals that match molecular beams, one of them RPBE), the mean absolute error was 0.41 eV (46% of the mean size) in rev-vdW-DF2, 0.50 (55%) in r²SCAN+rVV10, 0.35 (39%) in optB88-vdW and 0.16 (18%) in RPBE. On average rev-vdW-DF2 put the 7 from the gas 0.56 eV (77%) too low, the 5 splittings on the surface 0.29 eV (31%) too low and the 3 recombinations 0.28 eV (22%) too high. In rev-vdW-DF2, 29 differences between them of over 0.2 eV (0.87 on average) were 58% off, and 86% had the right sign. So rev-vdW-DF2 missed our pass mark (0.2 eV and 25%, with differences under 50% off and 85% right in sign). RPBE met it. Trends between faces are barely tested. No measured case had a halogen, a precursor or a large ligand, or was on Mo or a silicide.", "A random 162 steps were searched again on PET-MAD alone, about three times as hard and from another seed. In rev-vdW-DF2 its top was over 0.1 eV lower (about 14% of a typical barrier) in 24, and that much higher in 11. Only 10 of the lower ones were converged saddles that lead to the products, and those were at most 0.5 eV lower.", "As a test of the program alone, VASP made r²SCAN+rVV10 single points on the same structures for 1099 steps of smaller fragments without spin. Its barriers differed from our DFT code's by a mean 0.004 eV (0.6% of their mean size), and by at most 0.03."], "outcome": "The top is a saddle that was converged on DFT's forces, with a negative curvature along its mode. DFT relaxations from its two sides gave the structures before and after it. Those could stop at 0.05 eV/Å, so either may be a shelf and no true minimum.", "top_above_the_reactants_eV": {"rev-vdW-DF2": 1.1, "r²SCAN+rVV10": 1.28, "optB88-vdW": 1.21, "RPBE": 1.19, "range": "0.18 eV, 15% of their mean size (0.18 eV without RPBE)"}, "reaction_energy_eV": {"rev-vdW-DF2": 0.54, "r²SCAN+rVV10": 0.62, "optB88-vdW": 0.58, "RPBE": 0.19, "range": "0.43 eV, 89% of their mean size (0.08 eV without RPBE)", "signs": "agree"}, "rates": {"about": "By transition-state theory, at kT/h over the highest in free energy of the top and the two sides, with no tunnelling, diffusion or count of equivalent paths. Where two fragments meet, a constant is per site, and is to be multiplied by both coverages. The adsorbate's atoms vibrate harmonically on a rigid slab, with imaginary modes and those under 50 cm⁻¹ raised to that, which understates the entropy of what is loosely bound.", "°C": [200, 300, 400], "forward": {"rev-vdW-DF2_zero_point_change_to_the_top_eV": -0.09, "rev-vdW-DF2_prefactor_over_the_top_at_300_°C_per_s": "1.9e+13", "log10_rate_constant_per_s": {"rev-vdW-DF2": [2.4, 4.4, 5.8], "r²SCAN+rVV10": [0.6, 2.8, 4.5], "optB88-vdW": [1.2, 3.4, 4.9], "RPBE": [1.5, 3.6, 5.1], "range": [1.8, 1.6, 1.3], "range_without_RPBE": [1.8, 1.6, 1.3]}}, "backward": {"rev-vdW-DF2_zero_point_change_to_the_top_eV": -0.05, "rev-vdW-DF2_prefactor_over_the_top_at_300_°C_per_s": "4.8e+12", "log10_rate_constant_per_s": {"rev-vdW-DF2": [7.2, 8.2, 8.9], "r²SCAN+rVV10": [6.2, 7.4, 8.2], "optB88-vdW": [6.4, 7.6, 8.3], "RPBE": [2.6, 4.4, 5.6], "range": [4.6, 3.8, 3.3], "range_without_RPBE": [1.0, 0.8, 0.7]}}}, "in_rev-vdW-DF2": {"apart": {"cyclo[CH(SiI2)CHCHCHCH]*": "I to 1 Si; Si to 1 Pt; C to 1 Si (×2)", "(Cp)*": "C to 1 Si (×2); C to 1 Pt", "SiI2*": "Si to 2 Pt and 1 Si"}, "along_the_path": {"before": {"eV_against_the_top_on_the_structures_mesh": -0.86, "parting_Si2–C4_Å": 1.96, "bonded": "I to 1 Si; Si to 2 Pt; C to 1 Si (×2)"}, "top": {"eV_against_the_top_on_the_structures_mesh": 0.0, "parting_Si2–C4_Å": 2.17, "bonded": "I to 1 Si; Si to 2 Pt; C to 1 Si (×2); C to 1 Pt"}, "after": {"eV_against_the_top_on_the_structures_mesh": -0.22, "parting_Si2–C4_Å": 3.11, "bonded": "I to 1 Si; Si to 2 Pt; C to 1 Si (×2); C to 1 Pt"}}, "at_the_top": {"bonds_to_the_slab_Å": {"I1–Si(s)": [2.65], "Si2–Pt(s)": [2.51, 2.52], "C6–Si(s)": [1.95], "C8–Pt(s)": [2.29], "C10–Si(s)": [2.03]}, "own_bonds_Å": {"I1–Si2": 2.95, "Si2–I3": 2.68, "Si2–C4": 2.17, "C4–C6": 1.54, "C6–C8": 1.54, "C8–C10": 1.51, "C4–C12": 1.42, "C10–C12": 1.43}, "bader_charge_e": -0.86, "bader_charges_e": {"I1": -0.35, "Si2": 1.0, "I3": -0.38, "C4": -0.28, "C6": -0.57, "C8": -0.11, "C10": -0.45, "C12": -0.03}, "work_function_eV": {"clean": 5.07, "with_it": 4.58}, "d_band_centre_of_the_bonded_atoms_when_clean_eV": -3.44, "largest_move_of_a_slab_atom_Å": 0.16, "wavenumbers_cm-1": "64i 24 35 42 53 70 99 142 176 196 214 250 287 323 358 564 627 691 746 786 794 822 878 887 911 975 989 1022 1043 1159 1200 1239 1312 1374 2975 2990 3002 3032 3094", "structure_Å": "I1 0.00 0.00 2.43; Si2 -2.48 -0.89 1.10; I3 -3.26 -3.15 2.31; C4 -3.86 0.14 2.41; H5 -3.53 -0.41 3.30; C6 -5.23 -0.18 1.79; H7 -5.88 -0.77 2.46; C8 -5.82 1.18 1.37; H9 -6.85 1.39 1.70; C10 -4.77 2.21 1.71; H11 -5.09 3.22 2.00; C12 -3.73 1.55 2.45; H13 -2.89 2.08 2.90; Si(s) 0.80 -0.45 -0.06; Pt(s) -3.23 0.26 -1.01; Pt(s) -1.16 -1.72 -0.87; Si(s) -5.25 -0.91 -0.01; Pt(s) -6.00 1.23 -0.91; Si(s) -4.00 2.48 -0.14"}}, "run_times": ["a search for a fragment's poses with the learned potential PET-MAD (109 atoms): 660 s on 16 vCPUs (AMD EPYC).", "a search for a step's saddles with the learned potential PET-MAD (109 atoms): 1,471 s on 16 vCPUs (Intel Xeon).", "rev-vdW-DF2 search for a saddle and its ends in our DFT code, with the learned potential PET-MAD choosing the steps, 2 runs (109 atoms): 1,048 to 1,893 s each on 16 vCPUs (AMD EPYC, Intel Xeon).", "rev-vdW-DF2 relaxation of a slab in our DFT code (96 atoms): 43 s on 16 vCPUs (AMD EPYC).", "rev-vdW-DF2 single point on a slab in our DFT code, with a search for lower electronic states, 3 runs (96 to 109 atoms): 25 to 295 s each on 16 vCPUs (AMD EPYC).", "r²SCAN+rVV10 single point on a slab in our DFT code, with a search for lower electronic states, 2 runs (96 to 109 atoms): 137 to 281 s each on 16 vCPUs (AMD EPYC).", "optB88-vdW single point on a slab in our DFT code, with a search for lower electronic states, 2 runs (96 to 109 atoms): 42 to 112 s each on 16 vCPUs (AMD EPYC, Intel Xeon).", "RPBE single point on a slab in our DFT code, with a search for lower electronic states, 2 runs (96 to 109 atoms): 25 to 35 s each on 16 vCPUs (AMD EPYC).", "searches for saddles and their ends with a learned potential, and not DFT (109 atoms): 32 s on one shared H100.", "rev-vdW-DF2 force constants of an adsorbate by finite differences in our DFT code, 3 runs (109 atoms): 516 to 1,316 s each on 16 vCPUs (AMD EPYC, Intel Xeon)."]}